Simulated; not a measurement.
{"formula": "BaAgGe2", "space_group": "Cmcm", "property": "Bader charges", "method": {"name": "r²SCAN, with Bader's analysis of the density", "program": "our DFT code", "known_error": "In our tests on over 100 crystals, our DFT code's and VASP's mean charges of an element differed by 0.01 e in the median, and by about 0.3 e at most, in perchlorates, where our DFT code's match a calculation with all the electrons."}, "notes": ["A Bader charge is not an oxidation state: in a salt it's usually smaller, and in an alloy it also counts how the atoms share the space.", "Our own script averages the atoms' charges, and gives any maximum of the density on a bond between two like atoms of a non-metal or metalloid to those atoms.", "Electrons between the atoms, as in an electride, count as an atom's unless the density has a maximum there."], "structure": {"cell": {"a": 4.534, "b": 12.583, "c": 7.429}, "sites": [["Ba", "4c", 0, 0.154, 0.25], ["Ag", "4c", 0, 0.8876, 0.25], ["Ge", "8f", 0, 0.4099, 0.072]], "relaxed_in": "r²SCAN", "starting_structure": "a calculated one from the Alexandria database"}, "values": {"mean_charges_e": {"Ba": 1.31, "Ag": -0.32, "Ge": -0.5}, "mean_basin_volumes_Å3": {"Ba": 28.0, "Ag": 25.0, "Ge": 26.5}}, "ground_state": {"method": "r²SCAN", "program": "our DFT code", "energy_above_hull_meV_per_atom": 54, "magnetic_order": "none"}, "run_times": {"this_property": ["Our DFT code, r²SCAN single point with Bader charges (8 atoms, 432 k-points): 36 s on 4 vCPUs (Intel Xeon)."]}}